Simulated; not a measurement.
{"formula": "HfIrGe", "space_group": "P-62m", "property": "Mössbauer parameters", "of": {"nucleus": "193Ir"}, "method": {"name": "r²SCAN", "program": "dft", "known_error": "These runs use's own PAW data, which differ from the ground state's."}, "notes": ["Spin–orbit coupling is left out, which can move the gradients at and beside Hf and Ir. In our tests it moved some heavy elements' by next to nothing, and Bi's in Bi₂Se₃ by over half."], "caution": "The crystal's structure or ground state is in some doubt; see the notes after the results.", "structure": {"cell": {"a": 6.522, "c": 3.998}, "sites": [["Hf", "3f", 0.4264, 0, 0], ["Ir", "3g", 0.7528, 0, 0.5], ["Ge", "1a", 0, 0, 0], ["Ge", "2d", "1/3", "2/3", 0.5]], "relaxed_in": "r²SCAN", "starting_structure": "a calculated one from the Alexandria database"}, "values": {"sites": {"Ir": {"isomer_shift_mm_per_s": -0.27, "quadrupole_splitting_mm_per_s": -1.29, "Vzz_1e21_V_per_m2": -8.37, "asymmetry": 0.02, "Vzz_axis": "along c"}}}, "ground_state": {"method": "r²SCAN", "program": "dft", "energy_above_hull_meV_per_atom": 9, "magnetic_order": "none"}, "notes_on_the_results": {"notes": ["The parameters are for atoms at rest. Velocities are for the γ ray of 73 keV. The splitting has the sign of eQVzz, for the ground level's tabulated quadrupole moment Q of +751 mb (Stone, IAEA, INDC(NDS)-0833, 2021).", "By Löwdin's projections in the DFT code, Ir's d orbitals hold 8.02 electrons, and dxy + dx²−y² − (dxz + dyz)/2 − dz² is −0.21, with z along the axis of Vzz. These counts move charge from anions to cations, so they compare only between sites with like neighbours, and to about 0.03 electron. A positive imbalance makes Vzz more positive, but uneven p orbitals, which aren't counted, often outweigh it.", "The isomer shift is against Ir metal, from the density at the nucleus by a straight line that is fitted to the measured shifts of 7 sites. So few sites make the known error itself unsure, and five of them are complex ions, which we calculated in salts of our own choice.", "The remaining notes are on the crystal's structure and ground state.", "The crystal lies 9 meV per atom above another structure of this formula, one from the Materials Project in space group Pnma."]}, "run_times": {"this_property": ["r²SCAN single point with electric field gradients (9 atoms, 3,549 k-points): 93 s on 4 vCPUs (Intel Xeon).", "r²SCAN single point with electric field gradients on a coarser k-mesh as a check (9 atoms, 1,600 k-points): 85 s on 4 vCPUs (Intel Xeon).", "r²SCAN single point (9 atoms, 832 k-points): 92 s on 4 vCPUs (Intel Xeon).", "Together these used 18 vCPU-minutes."]}}